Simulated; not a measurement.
{"formula": "Ca2SnO4", "space_group": "Imma", "property": "point defect", "of": {"defect": "Al on Sn's site"}, "method": {"name": "HSE06 supercell at one k-point, with the atoms held where r²SCAN left them after a search in PBEsol, and corrected for its size", "program": "VASP 6.6.1, with our DFT code for the band gap and the permittivities, and pydefect 0.10.1 for the correction", "known_error": "Only two deep acceptors' levels were checked, which were 0.06 and 0.13 eV deeper than measured; it binds localised holes less deeply than our study in r²SCAN, by up to 2 eV in the widest gaps."}, "notes": ["Charges from +3 to −1 were calculated, in a supercell of 70 atoms whose images lie 9.5 Å apart. There, at one mean-value k-point, away from Γ, VASP relaxed 16 defect structures with PBEsol, and then, with r²SCAN, the best at each charge that the defect held. A relaxation stops, often at its first step in the second functional, once it is predicted to gain under 4 meV more in the first or 8 meV in the second, and that gain is counted. One that runs out of steps may have up to 50 meV left. The size correction (after Kumagai and Oba) uses a static permittivity of 8.2 to 10.6 by axis.", "VASP then ran HSE06 on three of the defect's structures and on the perfect cell, with the atoms held. Those are the states that were stable in r²SCAN or might become so, and the hybrid hasn't tested any other charge. The valence-band top is the perfect cell's highest level, moved by r²SCAN's step from its k-point to the true top, and the gap of 3.7 eV is HSE06's by our DFT code. These values leave out spin–orbit coupling, which hardly changes the ground state's gap.", "Only the nearest neighbours are listed, so longer bonds may be left out.", "The remaining notes are on the crystal's structure and ground state.", "The gap in r²SCAN is typically 20 to 30% too narrow, by our tests."], "caution": "Some of these results are doubtful; see the notes after them.", "structure": {"cell": {"a": 6.474, "b": 6.645, "c": 9.523}, "sites": [["Ca", "4a", 0, 0, 0], ["Ca", "4e", 0, 0.25, 0.6114], ["Sn", "4c", 0.25, 0.25, 0.25], ["O", "8h", 0, 0.0373, 0.2486], ["O", "8i", 0.24, 0.25, 0.0364]], "relaxed_in": "r²SCAN", "starting_structure": "a guess, made by putting other elements into another crystal's structure, and relaxing or resizing it with learned potentials"}, "values": {"host_band_gap_eV": 3.74, "stable_charges": [0, -1], "further_charges_may_be_stable": true, "transition_levels": [{"charges": "0/-1", "above_valence_band_eV": 1.0, "below_conduction_band_eV": 2.73}]}, "ground_state": {"method": "r²SCAN", "program": "our DFT code", "energy_above_hull_meV_per_atom": 77, "magnetic_order": "none"}, "notes_on_the_results": {"notes": ["As the Fermi level rises through the gap, the defect's charge goes from 0 to −1. (0/−1) lies 1.00 eV above the valence-band top and 2.73 eV below the conduction-band bottom. No positive state was found to be stable in the gap (but no starting structure put a second hole into the first one's distortion).", "Counting from the valence-band top, the study from r²SCAN's energies, in the same gap, has (0/−1) at 1.49 eV. That study's energy at a charge of 0 isn't plain r²SCAN's, whose self-interaction tends to spread a carrier. The trapped hole's energy is taken from its orbital, as calculated in the same structure without that carrier.", "At a charge of −1, it has 6 O at 1.89 to 2.09 Å, where Sn had 6 O at 2.04 to 2.15 Å. At a charge of 0, with one unpaired electron and 89% of the atoms' spin on two O, it has 6 O at 1.83 to 2.11 Å, where Sn had 6 O at 2.04 to 2.15 Å.", "With self-interaction taken out, the study in r²SCAN traps a hole 1.49 eV from the valence-band top, at a charge of 0. Methods can differ by half an eV or more on such a carrier, even on one structure.", "At a charge of +1, r²SCAN's own state would be stable. It is left out, since this method can't put a further hole's energy on the same footing as the trapped first one's, so the defect may well turn positive.", "HSE06 often makes so wide a gap too narrow, by a few tenths of an eV or, in the widest, by over 2 eV, so levels may lie further from one edge or both than is given, and one just inside the true gap may be missed.", "The remaining notes are on the crystal's structure and ground state.", "The crystal lies 77 meV per atom above another structure of this formula, a measured one (COD 1529022) in space group Pbam."]}, "run_times": {"this_property": ["Our DFT code, r²SCAN single point (14 atoms, 48 k-points): 10 s on 4 vCPUs (AMD EPYC).", "Our DFT code, HSE06 single point with band energies (14 atoms, 48 k-points, bands at 2 k-points): 51 s on 16 vCPUs (AMD EPYC).", "Our DFT code, r²SCAN single point with band energies (14 atoms, 5×5×5 k-mesh, bands at 4 k-points): 15 s on 4 vCPUs (AMD EPYC).", "Our DFT code, r²SCAN DFPT Γ-point phonons, permittivity and Born charges with their ground state (14 atoms, 48 k-points, further k-points of its own for the field's response): 21 s on 16 vCPUs (AMD EPYC).", "pydefect, finite-size charge corrections, 25 runs: 2 to 5 s each on 4 vCPUs (AMD EPYC), summing to 62 s.", "Its runs, timed or not, include those on the perfect crystal, and the semilocal search for the defect's structures."]}}